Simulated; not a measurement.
{"material": "amorphous Hf₇₉Ba₁₂Al₉ oxide", "family": "amorphous high-κ oxides", "design": {"base": "Hf", "second": "Ba", "second_percent": 12, "third": "Al", "third_percent": 9, "fourth": null, "fourth_percent": 0, "nitrogen": 0}, "nominal_atomic_percent": {"Al": 3.17, "Ba": 4.23, "Hf": 27.87, "O": 64.73}, "method": "One cell of this glass, which learned potentials quenched from the melt and DFT then relaxed. One cell's values scatter about the glass's. Springs kept the hot anions from pairing. So fast a quench leaves more disorder than a real glass has, and the composition may really crystallise or unmix. VASP then calculated the cells in r²SCAN+rVV10 at one k-point, without spin. A cell counts as relaxed if no force is over 0.15 eV/Å. A learned potential proposes how the ions follow a strain or a field, and directions in which it slides are pinned. That can leave one cell's modulus a fifth too high. The moduli are Voigt's averages, an upper bound. Neighbours are counted within 1.32 times the cation's usual distance to its three nearest anions, and their means are over the cations. The mean bond length averages each kind of bond's median. The formation energy is from the elements' crystals and molecules, whose runs had their own cutoff and k-meshes, with no correction. The electrons' responses are plain r²SCAN's. The spectrum is of independent electrons on a finer mesh, with the empty bands raised by HSE06's shift. Tauc's line is fitted where α is 30,000 to 200,000 per cm, and no gap is given where it ends well below the cells' lowest transitions. The index is at 633 nm, from ε∞ in a finite field, with that spectrum's dispersion.", "check_against_measurements": {"summary": "Against measurements on dense films and bulk glasses of oxides and oxynitrides, this method's mean error, and its root-mean-square error in a change, were: density 1% low and 5% (45 cases); Young's modulus 18% low and 21% (29 cases); index 1% high and 3% (34 cases); dielectric constant κ 3% low and 37% (76 cases); Tauc gap 13% low and 23% (31 cases, and 1 with no value). Over amorphous materials of all sorts, they were 1% high and 2% for 50 bond lengths, and 1% high and 13% for 53 coordination numbers. No formation energy or thermal conductivity was compared.", "properties": {"density": {"bar": "met", "least_change_taken_as_resolved": "12%"}, "Young's modulus": {"bar": "missed, with an error in a change of 21% (23% among films), against a bar of 11% and 64% for predicting no change", "least_change_taken_as_resolved": "26%"}, "refractive index": {"bar": "missed, with an error in a change of 4.1% among films, against a bar of 3.5% and 19% for predicting no change", "least_change_taken_as_resolved": "7%"}, "dielectric constant κ": {"bar": "missed, with an error in a change of 37% (45% among films), against a bar of 15% and 90% for predicting no change", "least_change_taken_as_resolved": "57%"}, "Tauc gap": {"bar": "missed, with an error in a change of 23%, against a bar of 9% and 39% for predicting no change", "least_change_taken_as_resolved": "26%"}, "mean bond length": {"bar": "missed, with an error in a change of 2.7% among films, against a bar of 2% and 22% for predicting no change", "least_change_taken_as_resolved": "4%"}, "mean coordination number": {"bar": "missed, with an error in a change of 13% (15% among films), against a bar of 10% and 69% for predicting no change", "least_change_taken_as_resolved": "17%"}}}, "atoms_in_the_cell": {"Al": 2, "Ba": 4, "Hf": 28, "O": 63}, "density_g_per_cm3": 8.464, "youngs_modulus_gpa": 123.421, "mean_coordination": 6.412, "mean_bond_length_angstrom": 2.23, "formation_energy_ev_per_atom": -3.679, "static_dielectric_constant": 19.384, "refractive_index": 2.011, "tauc_gap_ev": 5.653, "bulk_modulus_gpa": 111.842, "shear_modulus_gpa": 46.89, "electronic_dielectric_constant": 3.936, "hse06_gap_between_levels_at_gamma_ev": 5.466, "failures": [], "structure_from_the_learned_potential": {"cubic_cell_side_angstrom": 10.913, "positions_angstrom": {"Al": [[3.35, 4.259, 9.623], [5.121, 0.196, 6.823]], "Ba": [[4.764, 8.305, 4.819], [6.34, 2.506, 9.304], [8.658, 6.04, 6.792], [9.387, 1.229, 1.26]], "Hf": [[1.629, 0.128, 7.084], [7.643, 7.619, 10.506], [4.758, 4.033, 6.427], [9.432, 2.006, 5.478], [7.752, 10.164, 8.855], [2.252, 9.845, 1.628], [0.372, 9.841, 4.332], [3.875, 9.673, 8.938], [10.886, 7.084, 1.754], [2.865, 5.504, 3.812], [8.758, 4.8, 0.178], [7.056, 4.034, 3.086], [4.538, 2.209, 1.765], [2.028, 7.582, 7.033], [10.342, 4.383, 3.592], [5.066, 5.936, 1.27], [1.828, 1.81, 3.491], [7.999, 7.63, 3.106], [10.098, 2.159, 8.728], [8.077, 9.936, 5.111], [0.165, 9.188, 9.46], [2.049, 1.24, 10.477], [1.169, 4.067, 6.64], [5.361, 6.313, 8.349], [0.292, 5.911, 9.324], [5.889, 1.544, 4.525], [1.664, 4.249, 1.141], [5.545, 9.739, 1.273]], "O": [[5.561, 3.98, 1.519], [3.9, 7.804, 8.127], [9.122, 8.896, 9.615], [6.928, 5.985, 2.668], [2.69, 1.01, 1.517], [0.422, 2.964, 2.259], [6.014, 10.548, 5.411], [6.883, 9.382, 2.776], [6.304, 4.576, 7.774], [5.708, 10.655, 8.419], [6.95, 9.609, 10.655], [10.622, 4.254, 8.233], [9.618, 6.322, 3.293], [3.623, 3.609, 8.053], [4.543, 5.48, 10.004], [2.92, 0.683, 8.799], [1.781, 0.529, 5.075], [7.924, 1.052, 4.542], [5.75, 7.745, 0.728], [2.44, 6.972, 5.137], [2.887, 4.109, 5.384], [10.025, 0.07, 5.422], [0.765, 0.168, 2.762], [0.018, 0.112, 8.463], [1.044, 5.523, 2.824], [4.768, 6.03, 6.434], [9.477, 9.103, 3.763], [1.945, 9.271, 8.434], [8.618, 3.718, 4.549], [1.109, 8.503, 2.684], [0.164, 7.541, 8.086], [0.641, 7.65, 10.786], [2.9, 3.482, 2.713], [8.239, 9.757, 7.009], [10.741, 5.283, 0.619], [5.288, 1.906, 6.535], [5.864, 3.629, 4.707], [4.097, 1.423, 3.647], [7.485, 7.901, 5.029], [4.555, 6.262, 3.292], [6.816, 7.605, 8.621], [8.787, 3.846, 2.011], [8.752, 3.215, 10.065], [0.315, 2.746, 4.705], [1.799, 4.823, 10.093], [8.745, 2.339, 7.231], [0.988, 10.426, 0.041], [3.622, 10.252, 6.792], [8.973, 7.625, 1.201], [3.05, 5.702, 1.398], [8.585, 0.854, 9.525], [5.35, 0.783, 0.659], [6.503, 2.061, 2.669], [0.796, 2.118, 7.235], [6.991, 5.673, 10.909], [3.306, 2.957, 10.904], [1.096, 9.174, 6.065], [3.952, 9.521, 2.568], [3.616, 9.598, 10.906], [0.454, 2.318, 10.406], [1.805, 5.704, 7.688], [9.167, 6.193, 9.623], [10.85, 5.094, 5.498]]}}, "structure_relaxed_by_dft": {"cubic_cell_side_angstrom": 10.905, "positions_angstrom": {"Al": [[3.34, 4.244, 9.607], [5.12, 0.193, 6.821]], "Ba": [[4.777, 8.29, 4.809], [6.331, 2.507, 9.307], [8.652, 6.014, 6.804], [9.393, 1.212, 1.287]], "Hf": [[1.628, 0.123, 7.077], [7.639, 7.618, 10.498], [4.751, 4.03, 6.416], [9.427, 2.009, 5.477], [7.755, 10.17, 8.856], [2.248, 9.836, 1.623], [0.382, 9.812, 4.322], [3.88, 9.661, 8.927], [10.877, 7.076, 1.75], [2.857, 5.497, 3.786], [8.752, 4.797, 0.181], [7.046, 4.023, 3.085], [4.52, 2.213, 1.768], [2.033, 7.58, 7.025], [10.33, 4.379, 3.586], [5.065, 5.929, 1.26], [1.828, 1.802, 3.496], [7.992, 7.625, 3.106], [10.096, 2.158, 8.731], [8.087, 9.943, 5.1], [0.167, 9.177, 9.446], [2.051, 1.23, 10.467], [1.181, 4.062, 6.637], [5.353, 6.306, 8.346], [0.296, 5.913, 9.317], [5.879, 1.538, 4.523], [1.657, 4.239, 1.131], [5.542, 9.737, 1.268]], "O": [[5.551, 3.976, 1.522], [3.89, 7.785, 8.134], [9.112, 8.889, 9.604], [6.925, 5.977, 2.66], [2.682, 1.011, 1.52], [0.417, 2.96, 2.255], [6.018, 10.544, 5.411], [6.876, 9.385, 2.776], [6.288, 4.564, 7.774], [5.714, 10.651, 8.414], [6.937, 9.605, 10.644], [10.619, 4.249, 8.225], [9.603, 6.311, 3.273], [3.585, 3.608, 8.03], [4.543, 5.449, 9.999], [2.925, 0.679, 8.788], [1.79, 0.515, 5.071], [7.92, 1.065, 4.529], [5.741, 7.747, 0.725], [2.442, 6.964, 5.126], [2.887, 4.109, 5.374], [10.023, 0.076, 5.385], [0.767, 0.163, 2.763], [0.022, 0.114, 8.464], [1.03, 5.515, 2.813], [4.772, 6.031, 6.427], [9.475, 9.081, 3.762], [1.947, 9.267, 8.43], [8.608, 3.722, 4.553], [1.107, 8.493, 2.682], [0.162, 7.542, 8.075], [0.639, 7.644, 10.774], [2.892, 3.483, 2.709], [8.247, 9.794, 7.002], [10.732, 5.28, 0.609], [5.269, 1.904, 6.531], [5.863, 3.626, 4.709], [4.076, 1.436, 3.654], [7.492, 7.899, 5.031], [4.56, 6.243, 3.285], [6.808, 7.603, 8.612], [8.779, 3.836, 2.009], [8.746, 3.222, 10.04], [0.317, 2.742, 4.7], [1.801, 4.824, 10.084], [8.733, 2.315, 7.238], [0.981, 10.421, 0.044], [3.628, 10.226, 6.791], [8.971, 7.659, 1.204], [3.035, 5.709, 1.404], [8.608, 0.85, 9.562], [5.334, 0.79, 0.651], [6.483, 2.058, 2.67], [0.79, 2.112, 7.223], [6.983, 5.674, 0.002], [3.297, 2.951, 10.896], [1.088, 9.171, 6.074], [3.947, 9.513, 2.568], [3.609, 9.615, 10.895], [0.469, 2.331, 10.401], [1.802, 5.707, 7.684], [9.16, 6.192, 9.622], [10.851, 5.087, 5.491]]}}, "run_times": ["melt and quench on the learned potential PET-MAD-S 1.6 (with VASP's single points, to correct its pressure), 6 runs (97 to 102 atoms): 4,126 to 6,761 s each on 4 vCPUs (AMD EPYC, Intel Xeon).", "r²SCAN+rVV10 relaxation in VASP, 6 runs (97 to 102 atoms): 320 to 1,009 s each on 16 vCPUs (AMD EPYC, Intel Xeon).", "r²SCAN response to a field in VASP, 4 runs (97 to 102 atoms): 936 to 2,344 s each on 16 vCPUs (AMD EPYC, Intel Xeon).", "r²SCAN+rVV10 force constants in VASP, 4 runs (97 to 102 atoms): 628 to 1,338 s each on 16 vCPUs (AMD EPYC).", "r²SCAN+rVV10 elastic constants in VASP, 6 runs (97 to 102 atoms): 960 to 1,718 s each on 16 vCPUs (AMD EPYC, Intel Xeon).", "HSE06 levels in VASP, 4 runs (97 to 102 atoms): 270 to 395 s each on 16 vCPUs (AMD EPYC).", "r²SCAN optical spectrum in VASP, 4 runs (97 to 102 atoms): 654 to 1,314 s each on 16 vCPUs (AMD EPYC)."]}